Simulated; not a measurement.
{"formula": "RuNb4S8", "space_group": "P6_3/mmc", "property": "band gap", "method": {"name": "HSE06, without phonons or spin–orbit coupling", "program": "dft", "known_error": "In our tests HSE06 closed several narrow gaps, of up to 0.3 eV, and an optical one of 0.75 eV. A zero can also be false where the real crystal has a lower symmetry."}, "notes": ["The calculation keeps the crystal's symmetry, so it could miss a gap that needs orbitals or charges to order, or atoms to pair."], "values": {"band_gap_eV": 0.0}, "structure": {"cell": {"a": 6.676, "c": 11.955}, "sites": [["Ru", "2a", 0, 0, 0], ["Nb", "2b", 0, 0, 0.25], ["Nb", "6h", 0.4933, 0.9866, 0.25], ["S", "4f", "1/3", "2/3", 0.1159], ["S", "12k", 0.1657, 0.3314, 0.6204]], "relaxed_in": "r²SCAN", "starting_structure": "a guess, made by putting other elements into another crystal's structure, and relaxing or resizing it with learned potentials"}, "ground_state": {"method": "r²SCAN", "program": "dft", "energy_above_hull_meV_per_atom": 0, "band_gap_eV": 0.0, "magnetic_order": "none"}, "run_times": {"this_property": ["HSE06 single point with band energies (26 atoms, 48 k-points, bands at 6 k-points): 83 s on 16 vCPUs (AMD EPYC).", "HSE06 single point (26 atoms, 48 k-points): 35 s on 16 vCPUs (AMD EPYC).", "Together these used 31 vCPU-minutes."]}}